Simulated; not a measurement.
{"series": "Core levels after adsorption of pyridine on monoclinic HfO₂(001)", "what_changes": "how the surface is ended", "about": "These values are gathered from the members' own records, and the series may have further members that aren't given here. A pair of members is compared in the methods that have both. The methods disagree on it if two put it in opposite orders, each by more than any stated margin, and it's otherwise too close to tell if one is within that margin. Signs are counted likewise. A percentage is null where the mean size is within the margin. Agreement between methods doesn't show that they're right.", "quantities": [{"quantity": "N 1s binding energy from the clean face's vacuum level, in eV", "methods_and_checks": ["Plane-wave PAW DFT in VASP 6.6.1, as the difference of total energies with and without a core hole, corrected on a surface for the hole's periodic images. Each functional takes the same structure, which r²SCAN+rVV10 in our DFT code relaxed, mostly from a learned potential's proposal. Each element's binding energies are tied to one measured line, so the functionals' agreement on their size shows little, and it's their changes between members that test them. The runs have a frozen core, and on our test molecules r²SCAN's 2p shifts of Al, Si, P and S were on average 6 to 7% larger than all-electron PySCF's, by up to 0.6 eV, and some metals' were off by as large a share or more. A small shift whose initial- and final-state parts nearly cancel can be off by a larger one. A member with unlike atoms of an element gives the sort that its note names. Unless the quantity names an element, that atom can be of another element from one member to the next, as the one that binds comes first. Outside metals each face has its own zero, its vacuum level, so a change of binding energy between faces includes that of their potentials, and spectra wouldn't show it as it stands. Members can differ in their site and coverage, and their own records have the known errors."], "members": [{"member": "bare monoclinic HfO₂(001)", "note": "1s of N in pyridine, bonded to 2 C, and to Hf of the surface; its sort is unchecked against measurements", "r²SCAN": 405.78, "HSE06": 405.87, "PBEsol": 405.81}, {"member": "fluorinated monoclinic HfO₂(001), with 7.6 bridging F per nm²", "note": "1s of N in pyridine, bonded to 2 C, and to Hf of the surface; its sort is unchecked against measurements", "r²SCAN": 405.57, "HSE06": 405.67, "PBEsol": 405.62}, {"member": "aminated monoclinic HfO₂(001), with 3.8 bridging NH₂ and 3.8 bridging OH per nm²", "note": "1s of N in pyridine, bonded to 2 C, and to Hf of the surface; its sort is unchecked against measurements", "r²SCAN": 404.44, "HSE06": 404.51, "PBEsol": 404.49}, {"member": "hydroxylated monoclinic HfO₂(001), with 7.6 bridging OH per nm²", "note": "1s of N in pyridine, bonded to 2 C, and to Hf of the surface; its sort is unchecked against measurements", "r²SCAN": 404.92, "HSE06": 405.03, "PBEsol": 404.98}], "agreement": {"margin": 0.1, "all methods": {"on_each_member's_sign": {"agree": 4, "disagree": 0}, "on_each_pair's_order": {"agree": 6, "disagree": 0}}, "HSE06 against r²SCAN": {"on_each_member's_sign": {"agree": 4, "disagree": 0}, "on_each_pair's_order": {"agree": 6, "disagree": 0}, "mean_difference": 0.0925, "mean_absolute_difference_as_percent_of_the_mean_size": 0.0, "mean_absolute_difference_in_changes_between_members_as_percent_of_their_mean_size": 2.8}, "PBEsol against r²SCAN": {"on_each_member's_sign": {"agree": 4, "disagree": 0}, "on_each_pair's_order": {"agree": 6, "disagree": 0}, "mean_difference": 0.0475, "mean_absolute_difference_as_percent_of_the_mean_size": 0.0, "mean_absolute_difference_in_changes_between_members_as_percent_of_their_mean_size": 1.9}}}, {"quantity": "shift from free pyridine's N bonded to 2 C, in eV", "methods_and_checks": ["Plane-wave PAW DFT in VASP 6.6.1, as the difference of total energies with and without a core hole, corrected on a surface for the hole's periodic images. Each functional takes the same structure, which r²SCAN+rVV10 in our DFT code relaxed, mostly from a learned potential's proposal. Each element's binding energies are tied to one measured line, so the functionals' agreement on their size shows little, and it's their changes between members that test them. The runs have a frozen core, and on our test molecules r²SCAN's 2p shifts of Al, Si, P and S were on average 6 to 7% larger than all-electron PySCF's, by up to 0.6 eV, and some metals' were off by as large a share or more. A small shift whose initial- and final-state parts nearly cancel can be off by a larger one. A member with unlike atoms of an element gives the sort that its note names. Unless the quantity names an element, that atom can be of another element from one member to the next, as the one that binds comes first. Outside metals each face has its own zero, its vacuum level, so a change of binding energy between faces includes that of their potentials, and spectra wouldn't show it as it stands. Members can differ in their site and coverage, and their own records have the known errors."], "members": [{"member": "bare monoclinic HfO₂(001)", "note": "1s of N in pyridine, bonded to 2 C, and to Hf of the surface; counted from free pyridine's N bonded to 2 C; its sort is unchecked against measurements", "r²SCAN": 1.2, "HSE06": 1.26, "PBEsol": 1.13}, {"member": "fluorinated monoclinic HfO₂(001), with 7.6 bridging F per nm²", "note": "1s of N in pyridine, bonded to 2 C, and to Hf of the surface; counted from free pyridine's N bonded to 2 C; its sort is unchecked against measurements", "r²SCAN": 0.99, "HSE06": 1.06, "PBEsol": 0.93}, {"member": "aminated monoclinic HfO₂(001), with 3.8 bridging NH₂ and 3.8 bridging OH per nm²", "note": "1s of N in pyridine, bonded to 2 C, and to Hf of the surface; counted from free pyridine's N bonded to 2 C; its sort is unchecked against measurements", "r²SCAN": -0.14, "HSE06": -0.11, "PBEsol": -0.19}, {"member": "hydroxylated monoclinic HfO₂(001), with 7.6 bridging OH per nm²", "note": "1s of N in pyridine, bonded to 2 C, and to Hf of the surface; counted from free pyridine's N bonded to 2 C; its sort is unchecked against measurements", "r²SCAN": 0.34, "HSE06": 0.42, "PBEsol": 0.29}], "agreement": {"margin": 0.1, "all methods": {"on_each_member's_sign": {"agree": 4, "disagree": 0}, "on_each_pair's_order": {"agree": 6, "disagree": 0}}, "HSE06 against r²SCAN": {"on_each_member's_sign": {"agree": 4, "disagree": 0}, "on_each_pair's_order": {"agree": 6, "disagree": 0}, "mean_difference": 0.06, "mean_absolute_difference_as_percent_of_the_mean_size": 9.0, "mean_absolute_difference_in_changes_between_members_as_percent_of_their_mean_size": 3.4}, "PBEsol against r²SCAN": {"on_each_member's_sign": {"agree": 4, "disagree": 0}, "on_each_pair's_order": {"agree": 6, "disagree": 0}, "mean_difference": -0.0575, "mean_absolute_difference_as_percent_of_the_mean_size": 8.6, "mean_absolute_difference_in_changes_between_members_as_percent_of_their_mean_size": 1.5}}}, {"quantity": "C 1s binding energy from the clean face's vacuum level, in eV", "methods_and_checks": ["Plane-wave PAW DFT in VASP 6.6.1, as the difference of total energies with and without a core hole, corrected on a surface for the hole's periodic images. Each functional takes the same structure, which r²SCAN+rVV10 in our DFT code relaxed, mostly from a learned potential's proposal. Each element's binding energies are tied to one measured line, so the functionals' agreement on their size shows little, and it's their changes between members that test them. The runs have a frozen core, and on our test molecules r²SCAN's 2p shifts of Al, Si, P and S were on average 6 to 7% larger than all-electron PySCF's, by up to 0.6 eV, and some metals' were off by as large a share or more. A small shift whose initial- and final-state parts nearly cancel can be off by a larger one. A member with unlike atoms of an element gives the sort that its note names. Unless the quantity names an element, that atom can be of another element from one member to the next, as the one that binds comes first. Outside metals each face has its own zero, its vacuum level, so a change of binding energy between faces includes that of their potentials, and spectra wouldn't show it as it stands. Members can differ in their site and coverage, and their own records have the known errors."], "members": [{"member": "bare monoclinic HfO₂(001)", "note": "1s of C in pyridine, bonded to H, N and C; its sort is unchecked against measurements", "r²SCAN": 291.77, "HSE06": 291.88, "PBEsol": 291.76}, {"member": "fluorinated monoclinic HfO₂(001), with 7.6 bridging F per nm²", "note": "1s of C in pyridine, bonded to H, N and C; its sort is unchecked against measurements", "r²SCAN": 291.73, "HSE06": 291.82, "PBEsol": 291.71}, {"member": "aminated monoclinic HfO₂(001), with 3.8 bridging NH₂ and 3.8 bridging OH per nm²", "note": "1s of C in pyridine, bonded to H, N and C; its own record has a doubt; its sort is unchecked against measurements. Its energy was slow to settle, probably as electrons drifted into a level that the hole pulls down, so every functional's value may include some or all of that transfer.", "HSE06": 290.72, "PBEsol": 290.56}, {"member": "hydroxylated monoclinic HfO₂(001), with 7.6 bridging OH per nm²", "note": "1s of C in pyridine, bonded to H, N and C; its sort is unchecked against measurements", "r²SCAN": 291.08, "HSE06": 291.2, "PBEsol": 291.06}]}, {"quantity": "shift from free pyridine's C bonded to H, N and C, in eV", "methods_and_checks": ["Plane-wave PAW DFT in VASP 6.6.1, as the difference of total energies with and without a core hole, corrected on a surface for the hole's periodic images. Each functional takes the same structure, which r²SCAN+rVV10 in our DFT code relaxed, mostly from a learned potential's proposal. Each element's binding energies are tied to one measured line, so the functionals' agreement on their size shows little, and it's their changes between members that test them. The runs have a frozen core, and on our test molecules r²SCAN's 2p shifts of Al, Si, P and S were on average 6 to 7% larger than all-electron PySCF's, by up to 0.6 eV, and some metals' were off by as large a share or more. A small shift whose initial- and final-state parts nearly cancel can be off by a larger one. A member with unlike atoms of an element gives the sort that its note names. Unless the quantity names an element, that atom can be of another element from one member to the next, as the one that binds comes first. Outside metals each face has its own zero, its vacuum level, so a change of binding energy between faces includes that of their potentials, and spectra wouldn't show it as it stands. Members can differ in their site and coverage, and their own records have the known errors."], "members": [{"member": "bare monoclinic HfO₂(001)", "note": "1s of C in pyridine, bonded to H, N and C; counted from free pyridine's C bonded to H, N and C; its sort is unchecked against measurements", "r²SCAN": 0.44, "HSE06": 0.48, "PBEsol": 0.36}, {"member": "fluorinated monoclinic HfO₂(001), with 7.6 bridging F per nm²", "note": "1s of C in pyridine, bonded to H, N and C; counted from free pyridine's C bonded to H, N and C; its sort is unchecked against measurements", "r²SCAN": 0.39, "HSE06": 0.43, "PBEsol": 0.31}, {"member": "aminated monoclinic HfO₂(001), with 3.8 bridging NH₂ and 3.8 bridging OH per nm²", "note": "1s of C in pyridine, bonded to H, N and C; counted from free pyridine's C bonded to H, N and C; its own record has a doubt; its sort is unchecked against measurements. Its energy was slow to settle, probably as electrons drifted into a level that the hole pulls down, so every functional's value may include some or all of that transfer.", "HSE06": -0.68, "PBEsol": -0.83}, {"member": "hydroxylated monoclinic HfO₂(001), with 7.6 bridging OH per nm²", "note": "1s of C in pyridine, bonded to H, N and C; counted from free pyridine's C bonded to H, N and C; its sort is unchecked against measurements", "r²SCAN": -0.25, "HSE06": -0.2, "PBEsol": -0.33}]}, {"quantity": "shift from free pyridine's C bonded to H and 2 C, in eV", "methods_and_checks": ["Plane-wave PAW DFT in VASP 6.6.1, as the difference of total energies with and without a core hole, corrected on a surface for the hole's periodic images. Each functional takes the same structure, which r²SCAN+rVV10 in our DFT code relaxed, mostly from a learned potential's proposal. Each element's binding energies are tied to one measured line, so the functionals' agreement on their size shows little, and it's their changes between members that test them. The runs have a frozen core, and on our test molecules r²SCAN's 2p shifts of Al, Si, P and S were on average 6 to 7% larger than all-electron PySCF's, by up to 0.6 eV, and some metals' were off by as large a share or more. A small shift whose initial- and final-state parts nearly cancel can be off by a larger one. A member with unlike atoms of an element gives the sort that its note names. Unless the quantity names an element, that atom can be of another element from one member to the next, as the one that binds comes first. Outside metals each face has its own zero, its vacuum level, so a change of binding energy between faces includes that of their potentials, and spectra wouldn't show it as it stands. Members can differ in their site and coverage, and their own records have the known errors."], "members": [{"member": "bare monoclinic HfO₂(001)", "note": "1s of C in pyridine, bonded to H and 2 C; counted from free pyridine's C bonded to H and 2 C (the one at 290.70 eV in r²SCAN, 1.39 and 1.39 Å from its heavy neighbours); its sort is unchecked against measurements. Of its like atoms that share a line, only the one with the hole gives the shift. They differ in the gas, so a step to another member can include a change of atom.", "r²SCAN": 0.44, "HSE06": 0.46, "PBEsol": 0.37}, {"member": "fluorinated monoclinic HfO₂(001), with 7.6 bridging F per nm²", "note": "1s of C in pyridine, bonded to H and 2 C; counted from free pyridine's C bonded to H and 2 C (the one at 290.70 eV in r²SCAN, 1.39 and 1.39 Å from its heavy neighbours); its sort is unchecked against measurements. Of its like atoms that share a line, only the one with the hole gives the shift. They differ in the gas, so a step to another member can include a change of atom.", "r²SCAN": 0.46, "HSE06": 0.49, "PBEsol": 0.39}, {"member": "aminated monoclinic HfO₂(001), with 3.8 bridging NH₂ and 3.8 bridging OH per nm²", "note": "1s of C in pyridine, bonded to H and 2 C; counted from free pyridine's C bonded to H and 2 C (the one at 290.70 eV in r²SCAN, 1.39 and 1.39 Å from its heavy neighbours); its own record has a doubt; its sort is unchecked against measurements. Its energy was slow to settle, probably as electrons drifted into a level that the hole pulls down, so every functional's value may include some or all of that transfer. Of its like atoms that share a line, only the one with the hole gives the shift. They differ in the gas, so a step to another member can include a change of atom.", "HSE06": -0.35, "PBEsol": -0.49}, {"member": "hydroxylated monoclinic HfO₂(001), with 7.6 bridging OH per nm²", "note": "1s of C in pyridine, bonded to H and 2 C; counted from free pyridine's C bonded to H and 2 C (the one at 290.70 eV in r²SCAN, 1.39 and 1.39 Å from its heavy neighbours); its sort is unchecked against measurements. Of its like atoms that share a line, only the one with the hole gives the shift. They differ in the gas, so a step to another member can include a change of atom.", "r²SCAN": -0.01, "HSE06": 0.04, "PBEsol": -0.1}]}, {"quantity": "shift from the substrate's own line, of a surface atom that the species has changed, in eV", "methods_and_checks": ["Plane-wave PAW DFT in VASP 6.6.1, as the difference of total energies with and without a core hole, corrected on a surface for the hole's periodic images. Each functional takes the same structure, which r²SCAN+rVV10 in our DFT code relaxed, mostly from a learned potential's proposal. Each element's binding energies are tied to one measured line, so the functionals' agreement on their size shows little, and it's their changes between members that test them. The runs have a frozen core, and on our test molecules r²SCAN's 2p shifts of Al, Si, P and S were on average 6 to 7% larger than all-electron PySCF's, by up to 0.6 eV, and some metals' were off by as large a share or more. A small shift whose initial- and final-state parts nearly cancel can be off by a larger one. A member with unlike atoms of an element gives the sort that its note names. Unless the quantity names an element, that atom can be of another element from one member to the next, as the one that binds comes first. Outside metals each face has its own zero, its vacuum level, so a change of binding energy between faces includes that of their potentials, and spectra wouldn't show it as it stands. Members can differ in their site and coverage, and their own records have the known errors."], "members": [{"member": "bare monoclinic HfO₂(001)", "note": "4f7/2 of surface Hf bonded to 4 O, and to N of the species; its sort is unchecked against measurements", "r²SCAN": 0.07, "HSE06": 0.08, "PBEsol": 0.1}, {"member": "fluorinated monoclinic HfO₂(001), with 7.6 bridging F per nm²", "note": "4f7/2 of surface Hf bonded to 4 O and 2 F, and to N of the species; its sort is unchecked against measurements", "r²SCAN": 0.02, "HSE06": 0.02, "PBEsol": 0.03}, {"member": "aminated monoclinic HfO₂(001), with 3.8 bridging NH₂ and 3.8 bridging OH per nm²", "note": "4f7/2 of surface Hf bonded to 5 O and N, and to N of the species; its sort is unchecked against measurements", "r²SCAN": -0.13, "HSE06": -0.11, "PBEsol": -0.13}, {"member": "hydroxylated monoclinic HfO₂(001), with 7.6 bridging OH per nm²", "note": "4f7/2 of surface Hf bonded to 6 O, and to N of the species; its sort is unchecked against measurements", "r²SCAN": -0.07, "HSE06": -0.07, "PBEsol": -0.07}], "agreement": {"margin": 0.1, "all methods": {"on_each_member's_sign": {"agree": 1, "disagree": 0, "too_close_to_tell": 3}, "on_each_pair's_order": {"agree": 3, "disagree": 0, "too_close_to_tell": 3}}, "HSE06 against r²SCAN": {"on_each_member's_sign": {"agree": 1, "disagree": 0, "too_close_to_tell": 3}, "on_each_pair's_order": {"agree": 3, "disagree": 0, "too_close_to_tell": 3}, "mean_difference": 0.0075, "mean_absolute_difference_as_percent_of_the_mean_size": null, "mean_absolute_difference_in_changes_between_members_as_percent_of_their_mean_size": 10.1}, "PBEsol against r²SCAN": {"on_each_member's_sign": {"agree": 1, "disagree": 0, "too_close_to_tell": 3}, "on_each_pair's_order": {"agree": 3, "disagree": 0, "too_close_to_tell": 3}, "mean_difference": 0.01, "mean_absolute_difference_as_percent_of_the_mean_size": null, "mean_absolute_difference_in_changes_between_members_as_percent_of_their_mean_size": 14.5}}}]}